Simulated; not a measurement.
{"material": "amorphous Ti₀.₅Y₀.₅O₁.₂₇N₀.₃₂ on monolayer MoS₂", "family": "amorphous insulators on monolayer channels", "design": {"channel": "MoS2", "host": "Y", "guest": "Ti", "share": 0.5, "nitrogen": 0.2}, "what": "one periodic stack of amorphous Ti₀.₅Y₀.₅O₁.₂₇N₀.₃₂ and monolayer MoS₂, with two interfaces", "formula": "Mo12Ti22Y22H8N14O60S24", "method": "A stack is periodic, with one perfect trigonal prismatic sheet of 12 formula units between the two faces of a film of the insulator. The film was melted and quenched alone by the learned potential PET-MAD, with every mass set to 25 u, and four hydrogens on each face, which extra anions balance (two H₂O in an oxide). Restraints kept it within 21 Å, the anions apart, and each hydrogen on an anion near its face. That potential, with D3's dispersion, laid the sheet on the film and set the stack's height. Then r²SCAN+rVV10 relaxed its atoms for up to about eight steps at Γ, and r²SCAN at one other k-point lined up the sheet and the film's middle by the potentials at their atoms. The insulator's edges are medians over 6 cells of the glass alone, which PET-MAD quenched and r²SCAN relaxed. They are from PBE0 with 1/ε∞ of exact exchange, in one snapshot of PET-MAD's zero-point and 300 K vibrations. The sheet is cut from the 2H crystal, as r²SCAN+rVV10 relaxes that. Its edges are the free sheet's in HSE06, each moved as spin–orbit coupling moves r²SCAN's. The code is our DFT code, but for the crystal, the spin–orbit shifts and the glass's ε∞, which are VASP's.", "check_against_measurements": {"summary": "This method failed its check, against 20 barriers for holes by photoemission on MoS₂ and WS₂ of one or more layers. A change of insulator was 1.31 eV off (root mean square), where 0.5 was allowed and predicting no change gives 1.28. The values were 1.0 eV off, and the worst, one each of TiO₂ and ZnO, 2.5 eV. Three changes of channel on silica were 0.95 eV off, against 0.57. Six conduction edges by internal photoemission were from 0.4 eV too low to 1.4 eV too high. These figures are from before hydrogen was tethered to the anions in the melt. The channel's gap, which the barrier for electrons subtracts, is unchecked, as are the density, the permittivity and the bonds.", "properties": {}}, "caveats": ["The barriers rest on the dipoles of the film's faces, which the potential and the assumed amount of hydrogen set, and the standard errors leave that out. The potential feels no long-range field, and nothing keeps a film unpolarised. So a stack's barriers are for the film's middle, between faces whose own can differ by 2 eV. An insulator that is grown on a sheet may meet it quite differently, and its screening of the sheet's gap isn't included.", "A stack has a gap if r²SCAN gives it over 0.3 eV at its one k-point. The others are averaged in, and the mean is unsound if they are the majority.", "By our own rule, a cell is partly crystallised if its cations' strongest Bragg peak is over half a perfect crystal's. Glassy ones have 0.15 to 0.4 of it, and some lie between.", "The hybrid's gaps of these glasses can miss those of real films by about 2 eV either way. Silica's is 9.9 eV against a measured 8.9 (Afanas'ev and Stesmans, 2000).", "The quick quench leaves defects in some films, such as molecules of water, or silicon with under four anions."], "against_photoemission": "This very pair wasn't compared. In the check's TiO₂ on monolayer MoS₂, the barrier for holes is within 0.1 eV of one group's measured value. In the check's TiO₂ on multilayer MoS₂, the barrier for holes is 2.49 eV above one group's measured value. Those two groups' measurements conflict by about 2.5 eV, once the calculated change with thickness is allowed for. Nitrogen moves the valence edge, and this design may miss by another amount.", "this_stack": {"electron_barrier_ev": 2.266, "hole_barrier_ev": -0.114, "r2scan_gap_at_one_k_point_ev": 1.201}, "mean_of_all_stacks": {"electron_barrier_ev": 2.065, "hole_barrier_ev": 0.09, "percent_with_a_gap": 100.0}, "partly_crystallised": false, "strongest_bragg_peak_of_the_cations": 0.278, "closest_pair_across_without_hydrogen": {"atoms": "S–O", "angstrom": 2.87}, "hydrogens_on_no_anion": 0, "oxygens_with_two_or_more_hydrogens": 0, "quench_ps": 14.4, "structure_from_learned_potential": {"lattice_angstrom": [[11.0, 0.0, 0.0], [-5.5, 9.526, 0.0], [0.0, 0.0, 23.532]], "sites_fractional": [["Mo", 0.1806, 0.6753, 0.0732], ["S", 0.8478, 0.3421, 0.0069], ["S", 0.8501, 0.3451, 0.139], ["Mo", 0.3476, 0.0091, 0.0744], ["S", 0.0152, 0.6764, 0.0072], ["S", 0.0137, 0.6752, 0.1391], ["Mo", 0.1828, 0.1761, 0.0748], ["S", 0.8482, 0.8428, 0.0084], ["S", 0.849, 0.8419, 0.1408], ["Mo", 0.3505, 0.5095, 0.0731], ["S", 0.0158, 0.174, 0.0083], ["S", 0.0159, 0.1775, 0.1405], ["Mo", 0.5128, 0.8409, 0.0756], ["S", 0.1826, 0.5089, 0.0066], ["S", 0.1827, 0.5069, 0.1378], ["Mo", 0.5168, 0.3442, 0.073], ["S", 0.1821, 0.0099, 0.0086], ["S", 0.1808, 0.0085, 0.1407], ["Mo", 0.6824, 0.6757, 0.0746], ["S", 0.3486, 0.3422, 0.0074], ["S", 0.3522, 0.3448, 0.1391], ["Mo", 0.8496, 0.0087, 0.075], ["S", 0.5173, 0.6774, 0.0089], ["S", 0.5145, 0.6735, 0.1408], ["Mo", 0.6821, 0.178, 0.0741], ["S", 0.3486, 0.843, 0.0082], ["S", 0.3441, 0.8417, 0.1402], ["Mo", 0.8485, 0.5098, 0.0729], ["S", 0.5147, 0.1753, 0.0079], ["S", 0.5149, 0.1785, 0.1397], ["Mo", 0.0148, 0.8419, 0.074], ["S", 0.6824, 0.5112, 0.0071], ["S", 0.6827, 0.5089, 0.1398], ["Mo", 0.0147, 0.3418, 0.0728], ["S", 0.6797, 0.007, 0.0103], ["S", 0.6837, 0.0128, 0.1406], ["O", 0.1688, 0.769, 0.4029], ["Y", 0.2108, 0.3711, 0.5263], ["Ti", 0.782, 0.8926, 0.3633], ["O", 0.8673, 0.886, 0.8481], ["O", 0.1335, 0.7464, 0.5737], ["O", 0.4008, 0.373, 0.5607], ["O", 0.7843, 0.4372, 0.7085], ["O", 0.0756, 0.8758, 0.4817], ["O", 0.9136, 0.9734, 0.7009], ["O", 0.323, 0.3737, 0.7741], ["Y", 0.5969, 0.3509, 0.5209], ["O", 0.8576, 0.6634, 0.6369], ["Ti", 0.9612, 0.2367, 0.3902], ["O", 0.4941, 0.0969, 0.2769], ["O", 0.9765, 0.9135, 0.3795], ["Ti", 0.0247, 0.8792, 0.8186], ["Y", 0.022, 0.0335, 0.4657], ["O", 0.5182, 0.858, 0.2529], ["O", 0.8582, 0.5184, 0.5431], ["Y", 0.0281, 0.6021, 0.7328], ["Ti", 0.8572, 0.1943, 0.8279], ["Ti", 0.2731, 0.1568, 0.6009], ["O", 0.6493, 0.587, 0.5247], ["N", 0.6394, 0.341, 0.3358], ["Y", 0.6916, 0.0887, 0.2822], ["O", 0.6184, 0.7957, 0.4784], ["O", 0.6274, 0.2423, 0.4562], ["Ti", 0.0239, 0.771, 0.3671], ["N", 0.4115, 0.6995, 0.8715], ["Y", 0.2251, 0.5963, 0.4138], ["Ti", 0.5353, 0.5288, 0.5957], ["Ti", 0.3198, 0.034, 0.7391], ["N", 0.3358, 0.2007, 0.3619], ["Y", 0.9373, 0.7498, 0.5497], ["O", 0.3702, 0.526, 0.458], ["O", 0.5738, 0.5193, 0.285], ["Y", 0.0629, 0.0299, 0.2921], ["Y", 0.1091, 0.1903, 0.74], ["N", 0.0103, 0.2894, 0.5769], ["Y", 0.503, 0.6821, 0.3086], ["N", 0.8748, 0.5924, 0.3482], ["O", 0.7754, 0.2092, 0.3663], ["Y", 0.4079, 0.6866, 0.6761], ["Ti", 0.2391, 0.668, 0.5549], ["O", 0.4243, 0.0139, 0.7887], ["Ti", 0.9173, 0.3625, 0.5338], ["O", 0.1832, 0.5002, 0.7124], ["Ti", 0.8076, 0.4711, 0.6233], ["Ti", 0.5674, 0.6138, 0.4549], ["O", 0.1364, 0.2682, 0.4352], ["O", 0.8625, 0.9149, 0.5412], ["O", 0.1546, 0.1488, 0.5392], ["O", 0.4135, 0.1196, 0.5473], ["N", 0.6604, 0.6949, 0.3817], ["O", 0.858, 0.3338, 0.267], ["O", 0.5001, 0.2718, 0.7432], ["Ti", 0.4893, 0.4373, 0.7431], ["Ti", 0.2303, 0.8797, 0.6375], ["O", 0.8495, 0.0388, 0.4236], ["O", 0.1182, 0.6083, 0.8119], ["Ti", 0.6699, 0.8728, 0.5508], ["Ti", 0.6743, 0.5313, 0.3493], ["O", 0.7413, 0.2861, 0.5829], ["Y", 0.3501, 0.9122, 0.3279], ["N", 0.2057, 0.8372, 0.7127], ["Y", 0.9721, 0.0778, 0.6112], ["O", 0.9386, 0.7348, 0.7679], ["O", 0.0446, 0.2847, 0.811], ["Ti", 0.6695, 0.2691, 0.7432], ["Ti", 0.8422, 0.3943, 0.3342], ["Y", 0.1357, 0.3638, 0.2776], ["O", 0.9916, 0.4953, 0.641], ["N", 0.1324, 0.5869, 0.2529], ["O", 0.7346, 0.9983, 0.6199], ["O", 0.9515, 0.2235, 0.6888], ["O", 0.6035, 0.9913, 0.5291], ["O", 0.4946, 0.5299, 0.6757], ["O", 0.3504, 0.7226, 0.3464], ["N", 0.757, 0.0314, 0.7874], ["O", 0.3738, 0.8321, 0.6166], ["O", 0.6548, 0.128, 0.6979], ["Y", 0.5997, 0.7889, 0.8097], ["Y", 0.2966, 0.9384, 0.4813], ["O", 0.8195, 0.8987, 0.2892], ["O", 0.1187, 0.959, 0.6107], ["O", 0.3333, 0.7622, 0.4934], ["N", 0.5342, 0.4231, 0.423], ["Y", 0.4384, 0.2754, 0.2732], ["O", 0.1293, 0.8639, 0.3037], ["Ti", 0.5176, 0.2439, 0.3947], ["O", 0.6186, 0.4236, 0.6159], ["O", 0.6334, 0.9312, 0.3534], ["O", 0.2647, 0.5379, 0.6001], ["N", 0.989, 0.1742, 0.324], ["O", 0.6195, 0.5981, 0.7777], ["Y", 0.242, 0.5093, 0.8099], ["O", 0.6385, 0.8245, 0.7115], ["O", 0.8464, 0.1352, 0.9017], ["O", 0.0292, 0.4308, 0.3672], ["Y", 0.7868, 0.7381, 0.7081], ["O", 0.2189, 0.2222, 0.2513], ["N", 0.1296, 0.8554, 0.8712], ["O", 0.3678, 0.0713, 0.6573], ["O", 0.1667, 0.0385, 0.7756], ["Ti", 0.7617, 0.0202, 0.7086], ["O", 0.1094, 0.5152, 0.5074], ["Y", 0.6552, 0.0566, 0.4395], ["O", 0.4393, 0.0256, 0.4079], ["O", 0.3977, 0.7193, 0.7664], ["N", 0.2031, 0.2313, 0.6509], ["Y", 0.2994, 0.8097, 0.8341], ["O", 0.5595, 0.7139, 0.5951], ["N", 0.3148, 0.4589, 0.3381], ["O", 0.8751, 0.2607, 0.4728], ["Ti", 0.0766, 0.3875, 0.6487], ["Ti", 0.3243, 0.3543, 0.3949], ["Y", 0.5673, 0.0754, 0.6072], ["O", 0.7652, 0.2926, 0.8081], ["H", 0.4945, 0.8505, 0.2132], ["H", 0.2117, 0.6673, 0.2313], ["H", 0.1175, 0.6292, 0.2888], ["H", 0.044, 0.556, 0.2295], ["H", 0.4206, 0.688, 0.9139], ["H", 0.1351, 0.8904, 0.9117], ["H", 0.7608, 0.0885, 0.9235], ["H", 0.878, 0.9604, 0.8734]]}, "structure_after_r2scan": {"lattice_angstrom": [[11.0, 0.0, 0.0], [-5.5, 9.526, 0.0], [0.0, 0.0, 23.532]], "sites_fractional": [["Mo", 0.2037, 0.6919, 0.071], ["S", 0.8698, 0.3574, 0.0044], ["S", 0.8733, 0.3614, 0.1373], ["Mo", 0.3712, 0.0261, 0.0724], ["S", 0.0382, 0.6934, 0.0044], ["S", 0.0368, 0.6921, 0.1371], ["Mo", 0.2051, 0.193, 0.0723], ["S", 0.8716, 0.8606, 0.0058], ["S", 0.8724, 0.8588, 0.139], ["Mo", 0.373, 0.5254, 0.0707], ["S", 0.0375, 0.1901, 0.0056], ["S", 0.0388, 0.1946, 0.1386], ["Mo", 0.5362, 0.8571, 0.074], ["S", 0.2049, 0.5254, 0.0043], ["S", 0.2058, 0.5237, 0.1363], ["Mo", 0.5388, 0.3599, 0.071], ["S", 0.2057, 0.0269, 0.0059], ["S", 0.2042, 0.026, 0.1388], ["Mo", 0.7056, 0.6927, 0.0722], ["S", 0.3711, 0.3582, 0.0047], ["S", 0.3734, 0.3601, 0.1378], ["Mo", 0.8718, 0.026, 0.073], ["S", 0.5403, 0.6945, 0.0061], ["S", 0.5375, 0.689, 0.1387], ["Mo", 0.705, 0.1937, 0.0725], ["S", 0.3723, 0.8597, 0.0059], ["S", 0.3672, 0.8573, 0.1384], ["Mo", 0.8716, 0.5258, 0.0706], ["S", 0.5382, 0.1918, 0.0056], ["S", 0.5379, 0.1947, 0.1387], ["Mo", 0.0383, 0.8596, 0.0715], ["S", 0.7049, 0.5271, 0.0047], ["S", 0.706, 0.5254, 0.1379], ["Mo", 0.0372, 0.3581, 0.0705], ["S", 0.7013, 0.0225, 0.0089], ["S", 0.7051, 0.0274, 0.1398], ["O", 0.152, 0.7589, 0.4037], ["Y", 0.2077, 0.3667, 0.5259], ["Ti", 0.7694, 0.8821, 0.3673], ["O", 0.8616, 0.8795, 0.8467], ["O", 0.1384, 0.7518, 0.5713], ["O", 0.3936, 0.3613, 0.5623], ["O", 0.7834, 0.4287, 0.7085], ["O", 0.0719, 0.8761, 0.4836], ["O", 0.91, 0.9703, 0.7007], ["O", 0.3173, 0.3677, 0.7757], ["Y", 0.5924, 0.3461, 0.5234], ["O", 0.8654, 0.6628, 0.6401], ["Ti", 0.9545, 0.2351, 0.3919], ["O", 0.4815, 0.074, 0.2758], ["O", 0.9611, 0.8991, 0.3823], ["Ti", 0.0196, 0.8715, 0.8183], ["Y", 0.0144, 0.0294, 0.4669], ["O", 0.5413, 0.8482, 0.2442], ["O", 0.8568, 0.5182, 0.5444], ["Y", 0.0238, 0.5977, 0.7324], ["Ti", 0.8542, 0.1961, 0.8284], ["Ti", 0.2682, 0.1562, 0.6027], ["O", 0.6348, 0.5756, 0.5239], ["N", 0.6236, 0.3268, 0.3368], ["Y", 0.6867, 0.0693, 0.2845], ["O", 0.6138, 0.7898, 0.4789], ["O", 0.6236, 0.2427, 0.4559], ["Ti", 0.0069, 0.7574, 0.3665], ["N", 0.4105, 0.6999, 0.8728], ["Y", 0.2155, 0.5918, 0.4122], ["Ti", 0.526, 0.5225, 0.597], ["Ti", 0.314, 0.0322, 0.7402], ["N", 0.3181, 0.1863, 0.3605], ["Y", 0.9379, 0.7501, 0.552], ["O", 0.3597, 0.5217, 0.4575], ["O", 0.5596, 0.5064, 0.2838], ["Y", 0.0597, 0.0289, 0.2974], ["Y", 0.1003, 0.1854, 0.7422], ["N", 0.0061, 0.2866, 0.5774], ["Y", 0.4938, 0.679, 0.3097], ["N", 0.8583, 0.5788, 0.3454], ["O", 0.767, 0.1989, 0.3665], ["Y", 0.4037, 0.6848, 0.6767], ["Ti", 0.2329, 0.66, 0.5536], ["O", 0.4207, 0.0167, 0.7904], ["Ti", 0.9124, 0.3573, 0.5346], ["O", 0.1821, 0.501, 0.7126], ["Ti", 0.8089, 0.4699, 0.624], ["Ti", 0.5553, 0.606, 0.4554], ["O", 0.1282, 0.2643, 0.4369], ["O", 0.8578, 0.9104, 0.542], ["O", 0.147, 0.1441, 0.5406], ["O", 0.4117, 0.1157, 0.5493], ["N", 0.6474, 0.682, 0.3816], ["O", 0.84, 0.3154, 0.2661], ["O", 0.4976, 0.2705, 0.7428], ["Ti", 0.4827, 0.4334, 0.7433], ["Ti", 0.2295, 0.8791, 0.6385], ["O", 0.8408, 0.0332, 0.4236], ["O", 0.1155, 0.607, 0.8115], ["Ti", 0.6658, 0.868, 0.5515], ["Ti", 0.6592, 0.5197, 0.3484], ["O", 0.735, 0.2845, 0.5833], ["Y", 0.3317, 0.9122, 0.3343], ["N", 0.2042, 0.8353, 0.7142], ["Y", 0.9678, 0.073, 0.6118], ["O", 0.9328, 0.7275, 0.7685], ["O", 0.041, 0.287, 0.8115], ["Ti", 0.6652, 0.2641, 0.7442], ["Ti", 0.8267, 0.3801, 0.3332], ["Y", 0.1299, 0.3592, 0.2778], ["O", 0.9919, 0.4926, 0.6405], ["N", 0.1127, 0.5731, 0.2522], ["O", 0.7312, 0.9951, 0.6209], ["O", 0.948, 0.2218, 0.6894], ["O", 0.5983, 0.9861, 0.5301], ["O", 0.4806, 0.5226, 0.6764], ["O", 0.3325, 0.7193, 0.3401], ["N", 0.7603, 0.0332, 0.7882], ["O", 0.3728, 0.8313, 0.6179], ["O", 0.6488, 0.1222, 0.6985], ["Y", 0.5999, 0.7862, 0.81], ["Y", 0.2884, 0.9318, 0.488], ["O", 0.8112, 0.9082, 0.293], ["O", 0.114, 0.9544, 0.6112], ["O", 0.3275, 0.7542, 0.4924], ["N", 0.5159, 0.4126, 0.4224], ["Y", 0.4316, 0.2625, 0.2733], ["O", 0.1129, 0.8542, 0.3041], ["Ti", 0.5046, 0.2374, 0.3976], ["O", 0.6207, 0.4318, 0.6178], ["O", 0.6169, 0.9168, 0.3573], ["O", 0.2652, 0.5348, 0.599], ["N", 0.9926, 0.1775, 0.327], ["O", 0.6153, 0.5957, 0.7768], ["Y", 0.24, 0.5078, 0.8088], ["O", 0.6356, 0.8235, 0.7134], ["O", 0.8444, 0.1347, 0.9031], ["O", 0.0152, 0.4257, 0.3676], ["Y", 0.7852, 0.737, 0.708], ["O", 0.211, 0.2145, 0.2492], ["N", 0.1295, 0.8537, 0.8714], ["O", 0.3625, 0.0695, 0.6587], ["O", 0.1588, 0.034, 0.777], ["Ti", 0.7577, 0.0184, 0.7086], ["O", 0.1027, 0.5094, 0.5069], ["Y", 0.6467, 0.0527, 0.4412], ["O", 0.4276, 0.0213, 0.4133], ["O", 0.397, 0.7179, 0.7677], ["N", 0.1975, 0.2288, 0.6532], ["Y", 0.2983, 0.8078, 0.8316], ["O", 0.5634, 0.7126, 0.5981], ["N", 0.3042, 0.4575, 0.3392], ["O", 0.8676, 0.2532, 0.4738], ["Ti", 0.0756, 0.3828, 0.6494], ["Ti", 0.311, 0.3456, 0.3936], ["Y", 0.5642, 0.0706, 0.6082], ["O", 0.7598, 0.2916, 0.8101], ["H", 0.4665, 0.8544, 0.2257], ["H", 0.185, 0.6561, 0.2293], ["H", 0.1068, 0.614, 0.2902], ["H", 0.0182, 0.5401, 0.2331], ["H", 0.4183, 0.6883, 0.9154], ["H", 0.1613, 0.9292, 0.9023], ["H", 0.7519, 0.08, 0.9192], ["H", 0.8723, 0.958, 0.8695]]}, "definitions": "The barrier for holes is the channel's valence edge less the insulator's, and that for electrons is the insulator's conduction edge less the channel's. By our own rule, the glass's valence edge passes over one filled level for every 20 anions, which in oxides usually puts it 0.2 to 0.7 eV under the highest, and with nitrogen can put it further. Its conduction edge passes over up to as many empty levels that are spread over fewer than ten atoms.", "run_times": ["r²SCAN and HSE06 on the channel in our DFT code, 2 runs (3 to 12 atoms): 8 to 30 s each on 16 vCPUs (AMD EPYC, Intel Xeon).", "melt, quench and vibrations of the glass with PET-MAD, 6 runs (104 atoms): 1,486 to 3,245 s each on 4 vCPUs (AMD EPYC).", "r²SCAN relaxation of the glass in our DFT code, 6 runs (104 atoms): 222 to 560 s each on 16 vCPUs (AMD EPYC).", "levels of the glass in our DFT code, once with HSE06 and twice with dielectric-dependent PBE0, 6 runs (104 atoms): 264 to 636 s each on 16 vCPUs (AMD EPYC, Intel Xeon).", "melt and quench of the film with PET-MAD, 16 runs (126 atoms): 1,068 to 2,293 s each on 4 vCPUs (AMD EPYC, Intel Xeon).", "relaxation of the sheet on the film with PET-MAD and D3, 16 runs (162 atoms): 354 to 714 s each on 4 vCPUs (AMD EPYC, Intel Xeon).", "r²SCAN+rVV10 relaxation of the stack in our DFT code, 16 runs (162 atoms): 73 to 143 s each on 16 vCPUs (AMD EPYC, Intel Xeon)."]}